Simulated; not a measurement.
{"formula": "SrSnV2O8", "space_group": "C2/c", "property": "point defect", "of": {"defect": "V on Sn's site"}, "method": {"name": "r²SCAN supercell at one k-point, searched from several starting structures in PBEsol, relaxed in VASP, given its energies by single points in our DFT code, corrected for its size, and set against HSE06's band edges", "program": "VASP 6.6.1 for the supercells' structures, with our DFT code for their energies, our DFT code for the band edges and the permittivity, and pydefect 0.10.1 for the correction", "known_error": "This sort of defect wasn't checked systematically, but donors' levels deeper than 0.1 eV were 0.4 eV from measured ones on average, and anion vacancies' 0.6 eV; formation energies were 0.5 eV off for Schottky and Frenkel pairs, nearly all in halides, and a like calculation of neutral oxygen vacancies was 0.8 eV off. All those tests but the oxygen vacancies' had VASP's energies for the supercells, and not our DFT code's. The cells weren't relaxed again in our DFT code, which would usually change the energies only slightly. A capture's relaxation and emission peak are more sensitive to that."}, "notes": ["Charges from +1 to −3 were calculated, in a supercell of 96 atoms whose images lie 10.3 Å apart. There, at one mean-value k-point, away from Γ, VASP relaxed 25 defect structures with PBEsol, and then, with r²SCAN, the best at each charge that the defect held. A relaxation stops, often at its first step in the second functional, once it is predicted to gain under 4 meV more in the first or 8 meV in the second, and that gain is counted. One that runs out of steps may have up to 50 meV left. The size correction (after Kumagai and Oba) uses a static permittivity of 7.3 to 10.4 by axis.", "The remaining notes are on the crystal's structure and ground state.", "In our tests on thirteen oxides of pentavalent V, the gap in r²SCAN was from 13% narrower than the measured one to 30% wider, and more often wider."], "caution": "Some of these results are doubtful; see the notes after them.", "values": {"host_band_gap_eV": 4.86, "stable_charges": [1, 0, -1, -2], "transition_levels": [{"charges": "+1/0", "above_valence_band_eV": 2.37, "below_conduction_band_eV": 2.49}, {"charges": "0/-1", "above_valence_band_eV": 3.39, "below_conduction_band_eV": 1.47}, {"charges": "-1/-2", "above_valence_band_eV": 4.63, "below_conduction_band_eV": 0.23}], "formation_energy_with_fermi_level_at_valence_band_top_eV": {"+1": -2.1, "0": 0.26, "-1": 3.65, "-2": 8.28}, "formation_energy_with_fermi_level_in_mid_gap_eV": 0.26, "growth_for_these_energies": {"favours_the_defect": "most", "chemical_potentials_from_elements_at_0_K_eV": {"V": -5.17, "Sn": -2.91}, "in_equilibrium_with": ["solid SrV₂O₆ from the Materials Project", "solid SrV₄O₁₀ from the Materials Project"]}, "opposite_growth": {"chemical_potentials_from_elements_at_0_K_eV": {"V": -6.09, "Sn": -3.41}, "in_equilibrium_with": ["O₂ gas at 1000 K and 1 bar", "solid SnO₂ from the Materials Project", "solid Sr₂V₂O₇ from the Materials Project"], "adds_to_formation_energy_eV": 0.42}, "unpaired_electrons": {"+1": 0, "0": 1, "-1": 2, "-2": 3}, "capture_of_a_carrier": {"charge_before": 1, "captures": "electron", "zero_phonon_line_eV": 2.49, "relaxation_energy_eV": 0.67, "mean_phonon_energy_meV": 95, "huang_rhys_factor": null, "classical_barrier_to_nonradiative_capture_eV": null, "emission_peak_if_radiative_eV": 1.82, "emission_width_at_300_K_eV": 0.61}}, "structure": {"cell": {"a": 16.718, "b": 5.669, "c": 8.583, "beta": 118.91}, "sites": [["Sr", "4e", 0, 0.6724, 0.25], ["Sn", "4c", 0.25, 0.25, 0], ["V", "8f", 0.1404, 0.2327, 0.2611], ["O", "8f", 0.0396, 0.2804, 0.087], ["O", "8f", 0.1375, 0.0408, 0.8557], ["O", "8f", 0.1589, 0.4722, 0.4033], ["O", "8f", 0.2254, 0.2254, 0.2083]], "relaxed_in": "r²SCAN", "starting_structure": "a guess, made by putting other elements into another crystal's structure, and relaxing or resizing it with learned potentials"}, "ground_state": {"method": "r²SCAN", "program": "our DFT code", "energy_above_hull_meV_per_atom": 0, "magnetic_order": "none"}, "notes_on_the_results": {"notes": ["Aligned by the mean electrostatic potential, HSE06's valence-band top lies 0.72 eV below r²SCAN's, and its conduction-band bottom 0.49 eV above r²SCAN's, whose gap is 3.65 eV with the supercell's settings. These values leave out spin–orbit coupling, which hardly changes the ground state's gap. Unless it is said below, a deep level stays put while those edges move, so its depth changes by that edge's shift.", "The formation energies and levels are from single points in our DFT code with r²SCAN, at the same k-point, on the structures that VASP relaxed: the perfect cell's and the defect's at charges of +1, 0, −1, −2 and −3. The elements' energies are our DFT code's too, as the chemical potentials are. The structures, the spins, the orbitals that decide which states count and the relaxation that follows a capture are VASP's. So are r²SCAN's own gap and band edges above, and the energy by which the perfect crystal traps a carrier, which therefore compares only roughly with the energies here.", "At a charge of +1, it has 6 O at 1.85 to 1.90 Å, where Sn had 6 O at 2.02 to 2.07 Å. At a charge of 0, with one unpaired electron and 76% of the atoms' spin on one V, it has 6 O at 1.90 to 1.95 Å, where Sn had 6 O at 2.02 to 2.07 Å. At a charge of −1, with two unpaired electrons and 74% of the atoms' spin on one V, it has 6 O at 1.93 to 2.00 Å, where Sn had 6 O at 2.02 to 2.07 Å. At a charge of −2, with three unpaired electrons and 62% of the atoms' spin on one V, it has 6 O at 1.95 to 2.06 Å, where Sn had 6 O at 2.02 to 2.07 Å.", "At a charge of +1 the defect can capture an electron from the conduction-band bottom, which frees 2.49 eV. The atoms then move, by 1.2 amu^½ Å in mass-weighted distance, and give 0.67 eV to phonons, so the emission peaks at 1.82 eV. Of that relaxation, 0.28 eV is the correction for the cell's size, mostly for the ions' polarisation beyond it. The motion and its forces are only those within the cell. By the forces that set off that motion, the phonons' mean energy is 95 meV. That makes the band 0.60 eV wide at half its height in the cold, and 0.61 eV at 300 K. The classical barrier to capture and the Huang–Rhys factor are too sensitive to the small forces that were left on the initial structure to be given. Any error in HSE06's gap passes into these energies. Stiff modes rule the phonons' mean energy, so a Huang–Rhys factor made from it would be a lower bound. This isn't the light of a transition within V's own d or f shells, which wasn't calculated. The electron is taken from its band's edge, though by this method it first traps itself in this crystal, by 0.58 eV, which would lower the zero-phonon line by as much. In our tests in GaN, this method's emission peaks were 0.15 to 0.9 eV too low.", "Where V has a partly filled d or f shell, its levels are less sure, since r²SCAN misplaces such a shell. That near the conduction-band bottom, and at so high a charge, (−1/−2) may not lie in the gap at all, given the error of the correction for the cell's size.", "With the Fermi level at the valence-band top, the formation energy is 15.10 eV at a charge of −3. By these runs that charge is never stable, and in a larger cell the defect may not keep it.", "O₂ is taken as no richer than at 1000 K and 1 bar, and all else is at 0 K. With the Fermi level less than 2.10 eV above the valence-band top, or less than 1.21 eV below the conduction-band bottom, its energy is below zero, so it would form until it had pushed the Fermi level back.", "The level (−1/−2) lies inside r²SCAN's own conduction band, and would leave the gap if it moved with that edge to HSE06's. By this method, the last electron at a charge of −2 is bound hardly more deeply, if at all, than one that traps itself in the perfect crystal, which gains 0.58 eV with its self-interaction avoided. So it may belong or pass to the host, and that charge may not be stable. Only the nearest neighbours are listed, so longer bonds may be left out. In such a compound of V, HSE06's gap may be too wide as well as too narrow, and the levels' depths err with it. The edges' error also passes into the formation energies of charged states, and of those with a shallow or localised carrier."]}, "run_times": {"this_property": ["Our DFT code, HSE06 single point with band energies (24 atoms, 16 k-points, bands at 2 k-points): 61 s on 16 vCPUs (Intel Xeon).", "Our DFT code, r²SCAN single point with band energies (24 atoms, 60 k-points, bands at 4 k-points): 9 s on 16 vCPUs (Intel Xeon).", "Our DFT code, r²SCAN DFPT Γ-point phonons, permittivity and Born charges with their ground state (24 atoms, 24 k-points, further k-points of its own for the field's response): 54 s on 16 vCPUs (Intel Xeon).", "pydefect, finite-size charge corrections, 28 runs: 2 to 5 s each on 4 vCPUs, summing to 72 s.", "Our DFT code, r²SCAN single point, 6 runs (96 atoms, 1 k-point): from 42 s (charged cell) to 3.1 min (spin-polarised) on 4 vCPUs (Intel Xeon), summing to 11 min.", "Its runs, timed or not, include those on the perfect crystal, and any on an element, but not those behind its hull of competing phases."]}}